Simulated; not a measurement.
{"formula": "CsLaGeI6", "space_group": "P312", "property": "refractive index and optical absorption", "method": {"name": "r²SCAN+rVV10 by independent particles, moved to HSE06's gap, without excitons, local fields, phonons or spin–orbit coupling", "program": "dft", "known_error": "In our tests on 54 crystals with direct gaps over 1.2 eV, it missed the refractive index measured below the gap by 3% on average, while Abbe numbers were about a quarter too high, and absorption near the edge was often only half the measured."}, "notes": ["If p, d or f levels of I form a band edge, spin–orbit coupling mixes them, which can shrink the spread between polarisations. r²SCAN+rVV10 misplaces the f levels of La, so the transitions from or to them are unreliable.", "The onsets share the error of HSE06's gap. In our tests on 31 oxides and halides of Zn, Cd, Ga, In, Ge, Sn or Sb, HSE06's gap was nearly always narrower than the measured one, by 0.55 eV on average.", "Coordinates of k are in the reciprocal axes of the conventional cell.", "The remaining notes are on the crystal's structure and ground state.", "The gap of a halide in r²SCAN+rVV10 is typically 25 to 35% too narrow, by our tests.", "With spin–orbit coupling a gap in r²SCAN+rVV10 is usually too narrow, so it needn't be nearer the real one than the gap without."], "caution": "Some of these results are doubtful; see the notes after them.", "values": {"refractive_index_at_long_wavelengths": 2.07, "electronic_permittivity": 4.27, "refractive_index_at_589_nm": 2.18, "refractive_index_at_589_nm_by_polarisation": {"across c": 2.21, "along c": 2.14}, "birefringence_at_long_wavelengths": 0.044, "birefringence_at_589_nm": 0.07, "abbe_number": 12, "onset_of_direct_absorption_at_1_per_μm_eV": 3.59, "onset_above_band_gap_eV": 0.02, "onset_of_direct_absorption_at_10_per_μm_eV": 3.71, "direct_absorption_at_589_nm_per_μm": 0, "efficiency_of_an_ideal_solar_cell_0.5_μm_thick_by_direct_absorption_percent": 0.9}, "structure": {"cell": {"a": 8.039, "c": 7.888}, "sites": [["Cs", "1a", 0, 0, 0], ["La", "1d", "1/3", "2/3", 0.5], ["Ge", "1f", "2/3", "1/3", 0.5], ["I", "6l", 0.3902, 0.0155, 0.7286]], "relaxed_in": "r²SCAN+rVV10", "starting_structure": "a calculated one from the Alexandria database"}, "ground_state": {"method": "r²SCAN+rVV10", "program": "dft", "energy_above_hull_meV_per_atom": 74, "magnetic_order": "none"}, "notes_on_the_results": {"notes": ["Every transition is moved up by 0.54 eV, which makes the least direct gap 3.59 eV, as in HSE06. That is also its band gap, to within 0.02 eV.", "The transition across r²SCAN+rVV10's least direct gap, at a point near k = (0.33, 0.33, 0.29), is allowed: its Kane energy 2|p|²/m is 1.29 eV, as a mean over polarisations (1.9 across c and 0.00 along c).", "Some polarisation reaches 1 per μm at 3.59 eV, and at 3.73 eV all of them do, a spread of 0.14 eV. By axis, it is first reached at 3.59 eV across c and 3.73 eV along c.", "Up to 11 eV, the mean ε₂, smoothed by 0.1 eV, has 5 peaks, of which the lowest in energy and the most prominent are 4.4 at 4.1 eV, 6.4 at 4.6 eV, 6.1 at 5.5 eV and 5.5 at 6.6 eV.", "Spin–orbit coupling, which is left out, narrows the least direct gap by 0.17 eV, and may move the onsets by as much."]}, "run_times": {"this_property": ["HSE06 single point with band energies (9 atoms, 3×3×3 k-mesh, bands at 6 k-points): 77 s on 16 vCPUs (Intel Xeon).", "r²SCAN+rVV10 single point with independent-particle optics (9 atoms, 4×4×4 k-mesh, 152 bands, k·p interpolation between the k-points): 2.0 min on 4 vCPUs (Intel Xeon).", "r²SCAN+rVV10 single point with independent-particle optics (9 atoms, 4×4×4 k-mesh, 1 k-point for the optics, 39 empty bands): 75 s on 4 vCPUs (Intel Xeon).", "Together these used 33 vCPU-minutes."]}}